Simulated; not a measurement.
{"formula": "Ba4Hf3O10", "space_group": "I4/mmm", "property": "point defect", "of": {"defect": "O vacancy", "site": ["O", "4e", 0, 0, 0.0693]}, "method": {"name": "DD-RSH-CAM supercell at one k-point, with the atoms held where r²SCAN left them after a search in PBEsol, and corrected for its size", "program": "VASP 6.6.1, with our DFT code for the band gap and the permittivities, and pydefect 0.10.1 for the correction", "known_error": "Seven anion vacancies' levels were 0.2 eV from measured ones on average."}, "notes": ["The remaining notes are on the crystal's structure and ground state.", "The gap in r²SCAN is typically 20 to 30% too narrow, by our tests."], "caution": "Some of these results are doubtful; see the notes after them.", "structure": {"cell": {"a": 4.175, "c": 30.163}, "sites": [["Ba", "4e", 0, 0, 0.2963], ["Ba", "4e", 0, 0, 0.4312], ["Hf", "2a", 0, 0, 0], ["Hf", "4e", 0, 0, 0.1394], ["O", "4c", 0, 0.5, 0], ["O", "4e", 0, 0, 0.0693], ["O", "4e", 0, 0, 0.2082], ["O", "8g", 0, 0.5, 0.1386]], "relaxed_in": "r²SCAN", "starting_structure": "a calculated one from the Alexandria database"}, "values": {"host_band_gap_eV": 6.43, "stable_charges": [2, 1, 0], "further_charges_may_be_stable": true, "transition_levels": [{"charges": "+2/+1", "above_valence_band_eV": 4.09, "below_conduction_band_eV": 2.34}, {"charges": "+1/0", "above_valence_band_eV": 5.08, "below_conduction_band_eV": 1.36}]}, "ground_state": {"method": "r²SCAN", "program": "our DFT code", "energy_above_hull_meV_per_atom": 0, "magnetic_order": "none"}, "notes_on_the_results": {"notes": ["Charges from +2 to 0 were calculated, in a supercell of 85 atoms whose images lie 9.3 Å apart. There, at one mean-value k-point, away from Γ, VASP relaxed eight defect structures with PBEsol, and then, with r²SCAN, the best at each charge that the defect held. A relaxation stops, often at its first step in the second functional, once it is predicted to gain under 4 meV more in the first or 8 meV in the second, and that gain is counted. One that runs out of steps may have up to 50 meV left. The size correction (after Kumagai and Oba) uses a static permittivity of 24 to 35 by axis. Of three sites it is on the one that is lowest at a charge of +2, by 0.07 and 0.22 eV in PBEsol. Its other charges were started only there, and on another site its levels may differ. Of the four sites that O has, only three were calculated.", "VASP then ran DD-RSH-CAM on three of the defect's structures and on the perfect cell, with the atoms held. Those are the states that were stable in r²SCAN or might become so, and the hybrid hasn't tested any other charge. The valence-band top is the perfect cell's highest level, moved by r²SCAN's step from its k-point to the true top, and the gap of 6.4 eV is DD-RSH-CAM's by our DFT code. These values leave out spin–orbit coupling, which narrows the ground state's gap by 0.04 eV. DD-RSH-CAM's share of exact exchange falls from 100% at short range to 24% at long range, which is the inverse of the crystal's electronic permittivity, and is half way between at 0.3 Å. Where a band edge is made of d levels whose shell isn't full, DD-RSH-CAM's gap can be far too wide: by 1 to 3 eV in the monoxides from MnO to NiO (Liu et al., 2020, J. Phys.: Condens. Matter 32, 015502). In our tests it is 0.7 eV too wide in TiO₂, whose shell is empty, and in LiCoO₂, whose cobalt has no moment, it is 6.5 eV where HSE06 gives 4.2.", "As the Fermi level rises through the gap, the defect's charge goes from +2 to +1, then 0. (+2/+1) lies 4.09 eV above the valence-band top and 2.34 eV below the conduction-band bottom. (+1/0) lies 5.08 eV above the valence-band top and 1.36 eV below the conduction-band bottom. No negative state was found to be stable in the gap.", "Counting from the valence-band top, the study from r²SCAN's energies, in HSE06's gap of 5.2 eV, has (+2/+1) at 3.33 eV; (+1/0) at 4.31 eV. That puts (+2/+1) 1.85 eV and (+1/0) 0.88 eV below HSE06's conduction-band bottom.", "At a charge of +2, its 2 nearest Hf (at first 2.09 to 2.11 Å away) move about 0.2 Å outwards. At a charge of +1, with one unpaired electron and 45% of the atoms' spin on two Hf, its 2 nearest Hf (at first 2.09 to 2.11 Å away) move about 0.1 Å outwards. At a charge of 0, its 2 nearest Hf (at first 2.09 to 2.11 Å away) move about 0.05 Å outwards.", "No run was made at a negative charge, since the search stops where PBEsol shows no level of the defect's own for more electrons, so such a state isn't ruled out."]}, "run_times": {"this_property": ["Our DFT code, r²SCAN DFPT permittivity and Born charges with their ground state (17 atoms, 49 k-points, further k-points of its own for the field's response): 30 s on 16 vCPUs (Intel Xeon).", "Our DFT code, RPA@r²SCAN dielectric matrix at one q-point with its ground state (17 atoms, 9 k-points, 1,097 empty bands, 150 eV screening cutoff): 41 s on 16 vCPUs (AMD EPYC).", "Our DFT code, DD-RSH-CAM single point (17 atoms, 25 k-points): 45 s on 16 vCPUs (AMD EPYC).", "Our DFT code, DD-RSH-CAM's screened stand-in single point with band energies (17 atoms, 25 k-points, bands at 3 k-points): 94 s on 16 vCPUs (AMD EPYC).", "Our DFT code, r²SCAN single point (17 atoms, 49 k-points): 12 s on 4 vCPUs (AMD EPYC).", "Our DFT code, HSE06 single point with band energies (17 atoms, 25 k-points, bands at 3 k-points): 51 s on 16 vCPUs (AMD EPYC).", "Our DFT code, r²SCAN single point with band energies (17 atoms, 81 k-points, bands at 4 k-points): 15 s on 4 vCPUs (AMD EPYC).", "Our DFT code, r²SCAN DFPT Γ-point phonons, permittivity and Born charges with their ground state (17 atoms, 49 k-points, further k-points of its own for the field's response): 48 s on 16 vCPUs (AMD EPYC).", "pydefect, finite-size charge corrections, 9 runs: 2 to 3 s each on 4 vCPUs (AMD EPYC), summing to 25 s.", "Its runs, timed or not, include those on the perfect crystal, and the semilocal search for the defect's structures."]}}